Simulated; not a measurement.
{"formula": "HoCuGe", "space_group": "P6_3mc", "property": "electron–phonon coupling and superconductivity", "method": {"name": "Harmonic phonons and their coupling to the electrons by linear response in r²SCAN, without spin–orbit coupling, and then the isotropic Eliashberg equations, with an assumed μ* of 0.13, the conventional value (arXiv:cond-mat/9604124), which we take at the phonons' root mean square energy", "program": "our DFT code", "known_error": "In our tests on 39 superconductors it gave 0.3 to 5.5 times the measured transition temperature, and typically 1.3 times, on 20 its λ was typically 1.5 times the value inferred from experiment, and a few metals that hardly superconduct, or don't, got transitions of up to 12 K, but no crystal in those tests has 4f moments."}, "notes": ["The mesh of phonons stands for a supercell 13 Å wide. The electrons' smearing of 0.4 eV, with which the phonons were calculated, can hide a weak charge-density wave. For the sums over the Fermi surface, the phonons and their coupling were interpolated onto a much denser mesh.", "The 4f moments of Ho, which would break the pairs and could remove any transition, are left out.", "A transition temperature of zero means that none was found down to 0.1 K.", "The remaining notes are on the crystal's structure and ground state.", "Ho is calculated as trivalent, with its 4f electrons held in the core, so their moment and levels are left out. Its PAW file is pslibrary's, regenerated with an added f projector that was set by agreement with VASP."], "values": {"electron_phonon_coupling_lambda": 0.12, "lambda_by_the_element_that_moves": {"Ho": 0.04, "Cu": 0.04, "Ge": 0.04}, "three_lowest_branches_share_of_lambda_percent": 21, "most_strongly_coupled_share_of_the_zone_that_gives_half_of_lambda_percent": 17, "superconducting_temperature_without_4f_moments_K": 0.0, "superconducting_temperature_at_other_mu_star_without_4f_moments_K": {"0.10": 0, "0.16": 0}, "superconducting_temperature_anisotropic_without_4f_moments_K": 0.0, "sommerfeld_coefficient_with_phonon_enhancement_mJ_per_K2_per_mol_of_formula_units": 1.0, "states_of_both_spins_at_fermi_level_per_eV_per_atom": 0.13, "plasma_energy_eV": 2.1, "root_mean_square_fermi_speed_1e6_m_per_s": 0.48, "coupling_weighted_logarithmic_mean_phonon_energy_meV": 13, "coupling_weighted_root_mean_square_phonon_energy_meV": 16, "lambda_times_mean_square_phonon_energy_meV2": 31, "phonon_energy_below_which_half_of_lambda_lies_meV": 15, "highest_phonon_energy_meV": 29}, "structure": {"cell": {"a": 4.212, "c": 7.195}, "sites": [["Ho", "2a", 0, 0, 0], ["Cu", "2b", "1/3", "2/3", 0.2165], ["Ge", "2b", "1/3", "2/3", 0.774]], "relaxed_in": "r²SCAN", "starting_structure": "a calculated one from the Materials Project"}, "ground_state": {"method": "r²SCAN", "program": "our DFT code", "energy_above_hull_meV_per_atom": 0, "magnetic_order_without_4f_moments": "none"}, "notes_on_the_results": {"notes": ["With an eighth of the points on the mesh for the Fermi surface, λ comes out 2% higher. The full mesh's density of states is within 3% of the converged one. The phonons' own mesh wasn't refined. At q = (0.5, 0, 0) and q = (0.5, 0, 0.5) in the reciprocal axes of the cell that is given, where a distortion would double the primitive cell, the phonons are merely interpolated, so an instability there could be missed."]}, "run_times": {"this_property": ["Our DFT code, r²SCAN single point, 2 runs (6 atoms): 5 s (144 k-points) and 11 s (1,008 k-points) on 4 vCPUs (AMD EPYC).", "Our DFT code, r²SCAN relaxation (6 atoms, 486 k-points, 2 steps): 9 s on 4 vCPUs (AMD EPYC).", "Our DFT code, r²SCAN DFPT electron–phonon coupling with its ground state, Boltzmann resistivity and Eliashberg equations (6 atoms, 486 k-points, 18-point q-mesh, 9,216-point fine k- and q-mesh): 14 min on 60 vCPUs (Intel Xeon).", "Together these used 14 vCPU-hours."]}}